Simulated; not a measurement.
{"formula": "CoZnGa4", "space_group": "Ibam", "property": "Bader charges", "method": {"name": "r²SCAN, with Bader's analysis of the density", "program": "our DFT code", "known_error": "In our tests on over 100 crystals, our DFT code's and VASP's mean charges of an element differed by 0.01 e in the median, and by about 0.3 e at most, in perchlorates, where our DFT code's match a calculation with all the electrons."}, "notes": ["Sites are numbered by element in the order of the structure's list, and are given only where an element's atoms differ by 0.05 e or more.", "A Bader charge is not an oxidation state: in a salt it's usually smaller, and in an alloy it also counts how the atoms share the space.", "Our own script averages the atoms' charges, and gives any maximum of the density on a bond between two like atoms of a non-metal or metalloid to those atoms.", "Electrons between the atoms, as in an electride, count as an atom's unless the density has a maximum there.", "The remaining notes are on the crystal's structure and ground state.", "r²SCAN puts the magnetic metals Cr, Fe and Co too low in energy beside many of their compounds, so one that has been made can seem unstable, most of all where that element is among its competing phases."], "structure": {"cell": {"a": 8.062, "b": 9.714, "c": 5.087}, "sites": [["Co", "4a", 0, 0, 0.25], ["Zn", "4b", 0.5, 0, 0.25], ["Ga", "8j", 0.1066, 0.1883, 0], ["Ga", "8j", 0.2367, 0.9115, 0]], "relaxed_in": "r²SCAN", "starting_structure": "a calculated one from the Alexandria database"}, "values": {"mean_charges_e": {"Co": -0.56, "Zn": 0.01, "Ga": 0.14}, "charges_of_unlike_sites_e": {"Ga1": 0.18, "Ga2": 0.09}, "mean_basin_volumes_Å3": {"Co": 12.4, "Zn": 17.7, "Ga": 17.4}}, "ground_state": {"method": "r²SCAN", "program": "our DFT code", "energy_above_hull_meV_per_atom": 80, "magnetic_order": "none"}, "run_times": {"this_property": ["Our DFT code, r²SCAN single point with Bader charges (12 atoms, 540 k-points): 17 s on 16 vCPUs (AMD EPYC)."]}}